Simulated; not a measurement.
{"formula": "C12H10BrCuN6", "space_group": "P-1", "property": "band gap under pressure", "method": {"name": "r²SCAN+rVV10, from cells of slightly less and more volume with the shape and atoms relaxed, at 0 K", "program": "dft", "known_error": "In our tests of r²SCAN on nine mostly stiff crystals without moments, the gap's dE/d ln V was on average 1.0 eV from the measured one and its dE/dP 7 meV per GPa, though a soft crystal's error per GPa can be many times that."}, "notes": ["Its molecules, chains or layers are only weakly bound to one another, so the modulus, and any slope per GPa, is rough.", "The remaining notes are on the crystal's structure and ground state.", "r²SCAN binds monovalent Cu in halides too weakly against divalent Cu and the metal, by 0.3 to 0.5 eV for each Cu atom in our tests against measurement. So it makes the real CuCl, CuBr and CuI unstable, and halides with less Cu too stable.", "r²SCAN+rVV10 puts Cu's and Ag's filled d levels too high, so such a compound's gap is typically 0.6 to 1.1 eV too narrow, and can close."], "caution": "Some of these results are doubtful; see the notes after them.", "values": {"gap_slope_with_pressure_meV_per_GPa": -76.1, "gap_slope_with_log_volume_eV": 0.99, "least_direct_gap_slope_with_log_volume_eV": 0.9, "hydrostatic_bulk_modulus_GPa": 13.0}, "structure": {"cell": {"a": 7.326, "b": 9.185, "c": 9.574, "alpha": 97.81, "beta": 105.17, "gamma": 90.77}, "sites": [["Cu", "2i", 0.1399, 0.327, 0.3088], ["C", "2i", 0.1115, 0.6227, 0.2245], ["C", "2i", 0.1257, 0.775, 0.2445], ["C", "2i", 0.1556, 0.8513, 0.3846], ["C", "2i", 0.1554, 0.6173, 0.47], ["C", "2i", 0.1694, 0.7698, 0.4995], ["C", "2i", 0.1864, 0.842, 0.6475], ["C", "2i", 0.2526, 0.1655, 0.0631], ["C", "2i", 0.266, 0.0039, 0.8451], ["C", "2i", 0.3456, 0.1309, 0.9536], ["C", "2i", 0.4439, 0.6602, 0.9329], ["C", "2i", 0.454, 0.3676, 0.1702], ["C", "2i", 0.4991, 0.7782, 0.0447], ["N", "2i", 0.0701, 0.8206, 0.729], ["N", "2i", 0.1181, 0.9234, 0.8512], ["N", "2i", 0.1272, 0.5432, 0.335], ["N", "2i", 0.3153, 0.9536, 0.7196], ["N", "2i", 0.3022, 0.2818, 0.1675], ["N", "2i", 0.4833, 0.9901, 0.6864], ["H", "2i", 0.0885, 0.5597, 0.1163], ["H", "2i", 0.112, 0.8332, 0.1514], ["H", "2i", 0.1652, 0.9709, 0.4043], ["H", "2i", 0.1316, 0.098, 0.0655], ["H", "2i", 0.1707, 0.5514, 0.5578], ["H", "2i", 0.3223, 0.5882, 0.9256], ["H", "2i", 0.4239, 0.7997, 0.1279], ["H", "2i", 0.4578, 0.0756, 0.6258], ["H", "2i", 0.4802, 0.1007, 0.3732], ["H", "2i", 0.4918, 0.4608, 0.2572], ["Br", "2i", 0.3475, 0.2883, 0.5524]], "relaxed_in": "r²SCAN+rVV10", "starting_structure": "a measured one from the Crystallography Open Database"}, "ground_state": {"method": "r²SCAN+rVV10", "program": "dft", "energy_above_hull_meV_per_atom": 255, "band_gap_eV": 1.3, "magnetic_order": "none"}, "notes_on_the_results": {"notes": ["With 2% less and more volume (steps of 0.02 in ln V), and the shape and atoms relaxed, the pressure changes by +0.29 and −0.23 GPa, which is a bulk modulus of 13.0 GPa. Each 1% of volume changes a by 0.35%, b by 0.03% and c by 0.59%, and the angles too.", "The r²SCAN+rVV10 gap changes by −20 meV when squeezed and by +20 meV when stretched, so dE/d ln V is 0.99 eV and dE/dP is −76.1 meV per GPa.", "The least direct gap changes by −18 meV when squeezed and by +18 meV when stretched, so its dE/d ln V is 0.90 eV and its dE/dP is −69.3 meV per GPa.", "A slope of under 1 eV in the volume is within the method's error, so even its sign is unsure.", "The remaining notes are on the crystal's structure and ground state.", "Its volume ends 7% smaller than in the measured structure from which it began. The calculation leaves out thermal and zero-point expansion."]}, "run_times": {"this_property": ["r²SCAN+rVV10 relaxation in a fixed cell, 11 runs (60 atoms, 72 k-points): from 38 s (1 step) to 2.2 min (10 steps) on 16 vCPUs, summing to 15 min.", "r²SCAN+rVV10 single point with band energies, 3 runs (60 atoms, 18 k-points, bands at 66 k-points): 23 to 26 s each on 16 vCPUs (AMD EPYC), summing to 72 s.", "Together these used 4.4 vCPU-hours."]}}